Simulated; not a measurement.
{"formula": "Ca3Cu2Ge3", "space_group": "Cmcm", "property": "orbital make-up of the electronic states", "method": {"name": "r²SCAN, with Löwdin's projections of the states", "program": "our DFT code", "known_error": "In our tests on 61 crystals, our DFT code and VASP agreed within 0.05 eV on a centre and 1 point on a share nine times in ten, but another choice of orbitals often changes a share by 10 to 60% of itself, and typically moves a centre by 0.1 eV, or by 0.3 for an early metal's d and 0.7 for a metal's p."}, "notes": ["Our DFT code projects the states on free atoms' orbitals, made orthogonal by Löwdin's method, and our own script averages over energy, so counts and shares are approximate.", "A shell's centre is the mean energy of the middle 80% of its filled states, over all its element's atoms, and its marks are the means around their 10% and 90% points. Its count includes its share of the bonds, so a formally empty shell has one too.", "Energies are from the Fermi level, and states are counted down to −12 eV, or −17 for Ge 4s and Ge 4p. A shell may have gaps between its marks, so its centre is a mean and needn't be a level. Weight in a distant band can pull a mark far out, and the centre too.", "Densities of states are of both spins, and are converged to about 5%, except beside narrow peaks and in dips. Those at the Fermi level are averaged over about 0.1 eV, so beside a steep edge they take in its tail.", "The rest of the states lies in shells that aren't named, such as most elements' outer s, or in no orbital, as between the atoms. Most metals' empty p shells aren't projected on, so their neighbours' counts and shares take in part of that weight.", "The empty d shell of Ca is projected on for the shares, and not for the counts.", "The d shell of Ca is wide enough to take in part of the neighbours' states, so its weight at the Fermi level can be too high."], "values": {"filled_shells": {"Cu 3d": {"electrons_per_atom": 9.7, "centre_eV": -3.05, "lower_mark_eV": -3.6, "upper_mark_eV": -2.2}, "Ge 4s": {"electrons_per_atom": 1.6, "centre_eV": -8.24, "lower_mark_eV": -9.9, "upper_mark_eV": -4.0}, "Ge 4p": {"electrons_per_atom": 3.7, "centre_eV": -2.13, "lower_mark_eV": -4.6, "upper_mark_eV": -0.4}}, "states_at_the_fermi_level_per_eV_per_atom": 0.37, "mean_states_per_eV_per_atom_in_ranges_from_the_fermi_level": {"−1.5 to 0 eV": 0.58, "−0.3 to 0 eV": 0.43, "0 to 0.3 eV": 0.32, "0 to 1.5 eV": 0.25}, "shares_at_the_fermi_level_percent": {"Ge 4p": 54, "Ca 3d": 27, "Cu 3d": 10, "Ge 4s": 2, "the rest": 7}, "states_at_the_fermi_level_per_eV_per_atom_of_its_element": {"Ca 3d": 0.27, "Cu 3d": 0.14, "Ge 4s": 0.018, "Ge 4p": 0.53}}, "structure": {"cell": {"a": 4.313, "b": 10.466, "c": 14.434}, "sites": [["Ca", "4c", 0, 0.1211, 0.25], ["Ca", "8f", 0, 0.4045, 0.11], ["Cu", "8f", 0, 0.2985, 0.5958], ["Ge", "4c", 0, 0.8212, 0.25], ["Ge", "8f", 0, 0.1141, 0.0373]], "relaxed_in": "r²SCAN", "starting_structure": "a calculated one from the Alexandria database"}, "ground_state": {"method": "r²SCAN", "program": "our DFT code", "energy_above_hull_meV_per_atom": 21, "magnetic_order": "none"}, "notes_on_the_results": {"notes": ["Within 1.5 eV of the Fermi level the density of states, per eV and atom and averaged over about 0.1 eV, is highest (0.76) at −0.50 eV. It stays above half of that from −1.93 to −0.03 eV, which reaches beyond those 1.5 eV. Within 1.5 eV of the Fermi level it is lowest (0.12) at +1.05 eV."]}, "run_times": {"this_property": ["Our DFT code, r²SCAN single point with density of states, 2 runs (16 atoms, 243 k-points, 1,445-point k-mesh for the density of states): 61 to 68 s each on 16 vCPUs (AMD EPYC).", "Of these, the runs added for the analysis of the shells (methods run: r²SCAN) used 16 vCPU-minutes.", "Of these, the runs added for the analysis of the Fermi level (methods run: r²SCAN) used 18 vCPU-minutes.", "A calculation may also rest on runs that weren't added for it."]}}